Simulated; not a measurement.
{"formula": "C12H12BiI3N2", "space_group": "P-1", "property": "spin–orbit splittings at the band edges", "method": {"name": "r²SCAN with spin–orbit coupling", "program": "dft", "known_error": "In our tests on 11 semiconductors with no atom heavier than tellurium, r²SCAN's split-off energies were typically 5% under the measured ones (in Carrier and Wei, arXiv:cond-mat/0403409), while its gaps are usually too narrow, and its spin splittings have had only one test against measurement (Sakano et al., arXiv:1205.3005)."}, "notes": ["The bands, and so the gap, were made self-consistent with spin–orbit coupling, with no atom moved.", "The crystal has an inversion, which with time reversal keeps every level twofold, so no band's spins are split.", "Coordinates of k are in the reciprocal axes of the conventional cell.", "The remaining notes are on the crystal's structure and ground state.", "Without spin–orbit coupling, the gap in r²SCAN+rVV10 of a compound of Pb, Bi or Po can be far wider than the real one, as it is in PbTe and Bi₂Te₃.", "With spin–orbit coupling a gap in r²SCAN+rVV10 is usually too narrow, so it needn't be nearer the real one than the gap without."], "caution": "The crystal's structure or ground state is in some doubt; see the notes after the results.", "values": {"r²SCAN_gap_without_the_coupling_eV": 2.68, "r²SCAN_gap_with_the_coupling_eV": 2.27, "valence_top_at": "zone-boundary point k = (0.5, −0.5, 0)", "conduction_bottom_at": "zone-boundary point k = (0.5, 0.5, 0.5)", "valence_spin_splitting_meV": 0, "valence_spin_splitting_coefficient_α_eV_Å": 0, "conduction_spin_splitting_meV": 0, "conduction_spin_splitting_coefficient_α_eV_Å": 0}, "structure": {"cell": {"a": 9.194, "b": 9.843, "c": 10.822, "alpha": 67.88, "beta": 71.73, "gamma": 83.58}, "sites": [["N", "2i", 0.1224, 0.142, 0.1962], ["N", "2i", 0.2683, 0.2307, 0.7271], ["H", "2i", 0.0062, 0.6812, 0.8864], ["H", "2i", 0.1146, 0.4013, 0.6969], ["H", "2i", 0.1709, 0.5054, 0.0928], ["H", "2i", 0.2626, 0.9789, 0.2807], ["H", "2i", 0.2952, 0.5885, 0.6666], ["H", "2i", 0.2907, 0.4943, 0.3553], ["H", "2i", 0.3671, 0.7502, 0.2788], ["H", "2i", 0.4233, 0.5581, 0.0999], ["H", "2i", 0.4368, 0.0747, 0.7519], ["H", "2i", 0.4221, 0.3502, 0.3933], ["H", "2i", 0.4467, 0.5871, 0.8604], ["H", "2i", 0.4511, 0.1507, 0.2663], ["C", "2i", 0.0975, 0.2865, 0.145], ["C", "2i", 0.1965, 0.3895, 0.1336], ["C", "2i", 0.23, 0.3717, 0.7035], ["C", "2i", 0.248, 0.0966, 0.2374], ["C", "2i", 0.3272, 0.3432, 0.1774], ["C", "2i", 0.3317, 0.4756, 0.686], ["C", "2i", 0.3522, 0.1928, 0.2294], ["C", "2i", 0.4105, 0.1896, 0.7332], ["C", "2i", 0.4081, 0.459, 0.3187], ["C", "2i", 0.4353, 0.4487, 0.174], ["C", "2i", 0.4802, 0.4341, 0.6925], ["C", "2i", 0.4814, 0.7128, 0.2835], ["Bi", "2i", 0.0714, 0.0459, 0.7656], ["I", "2i", 0.0173, 0.7321, 0.4686], ["I", "2i", 0.1935, 0.8338, 0.0251], ["I", "2i", 0.3007, 0.9038, 0.599]], "relaxed_in": "r²SCAN+rVV10", "starting_structure": "a measured one from the Crystallography Open Database"}, "ground_state": {"method": "r²SCAN+rVV10", "program": "dft", "energy_above_hull_meV_per_atom": 170, "magnetic_order": "none"}, "notes_on_the_results": {"notes": ["Without the coupling, neither edge is a threefold level that lies clear of the other bands, so no split-off energy is given.", "The remaining notes are on the crystal's structure and ground state.", "The ground state's band edges weren't searched for again with spin–orbit coupling, so its gap with that may be too wide."]}, "run_times": {"this_property": ["r²SCAN single point, 2 runs (60 atoms): 13 s (12 k-points) and 32 s (48 k-points) on 16 vCPUs (AMD EPYC).", "r²SCAN single point with band energies, 2 runs (60 atoms, 12 k-points): 32 s (bands at 38 k-points) and 37 s (bands at 68 k-points) on 16 vCPUs (AMD EPYC).", "r²SCAN+SOC single point with band energies (60 atoms, 12 k-points, with a search for the band edges over many further k-points): 51 s on 16 vCPUs (AMD EPYC).", "Together these used 44 vCPU-minutes."]}}